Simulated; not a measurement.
{"formula": "BaCuScTe3", "space_group": "Cmcm", "property": "dielectric response", "method": {"name": "r²SCAN perturbation theory for the field, and r²SCAN+rVV10 finite displacements for the vibrations, at 0 K", "program": "dft", "known_error": "In our tests against measurements, in r²SCAN, electronic permittivities over 5, in transition metals' compounds, were typically 16% too high (12 crystals), and static ones under 20 in those compounds were 13% off (10, mostly measured at room temperature)."}, "notes": ["In our tests on crystals that have gaps under 1.5 eV and no Pb or Bi, the electronic permittivity was up to 40% off.", "Our six compounds of Cu had electronic permittivities 15 to 38% too high.", "The indices and the reflectance, at normal incidence, hold well below the gap and above the vibrations, and the polarisability is by Clausius and Mossotti's relation. A single permittivity is a mean over directions, and the single index and the reflectance follow from the mean electronic permittivity. The principal indices are listed lowest first, and the birefringence is their spread.", "Tensors have x along a and y in the plane of a and b, and a Born tensor is that of the atom at its site's listed position, with a row for each direction of the field. An element's sites are numbered in the structure's order.", "The listed frequencies are harmonic, at Γ and transverse, with each degenerate set given once. Stability away from Γ wasn't calculated.", "The values leave out spin–orbit coupling.", "The remaining notes are on the crystal's structure and ground state.", "r²SCAN+rVV10 puts Cu's and Ag's filled d levels too high, so such a compound's gap is typically 0.6 to 1.1 eV too narrow, and can close.", "With spin–orbit coupling a gap in r²SCAN+rVV10 is usually too narrow, so it needn't be nearer the real one than the gap without."], "caution": "Some of these results are doubtful; see the notes after them.", "structure": {"cell": {"a": 4.317, "b": 14.662, "c": 10.981}, "sites": [["Ba", "4c", 0, 0.2485, 0.25], ["Cu", "4c", 0, 0.5344, 0.25], ["Sc", "4a", 0, 0, 0], ["Te", "4c", 0, 0.9328, 0.25], ["Te", "8f", 0, 0.3672, 0.5523]], "relaxed_in": "r²SCAN+rVV10", "starting_structure": "a calculated one, made by putting other elements into a structure from the Materials Project or the Crystallography Open Database and relaxing it with the learned potential PET-OMat"}, "values": {"static_permittivity": 19.3, "electronic_permittivity": 9.62, "ionic_permittivity": 9.67, "refractive_index": 3.1, "principal_refractive_indices": [2.863, 3.202, 3.224], "birefringence": 0.361, "reflectance_below_the_gap": 0.262, "electronic_polarisability_Å3_per_formula_unit": 30.8, "static_permittivity_tensor": [[21.2, 0, 0], [0, 14.8, 0], [0, 0, 21.8]], "electronic_permittivity_tensor": [[10.3, 0, 0], [0, 8.2, 0], [0, 0, 10.4]], "born_charges_e": [{"site": "Ba", "mean": 3.02, "tensor": [[2.54, 0, 0], [0, 3.8, 0], [0, 0, 2.71]]}, {"site": "Cu", "mean": 0.44, "tensor": [[0.52, 0, 0], [0, 0.32, 0], [0, 0, 0.5]]}, {"site": "Sc", "mean": 4.05, "tensor": [[4.91, 0, 0], [0, 2.2, 0.17], [0, 0.04, 5.05]]}, {"site": "Te1", "mean": -2.41, "tensor": [[-1.72, 0, 0], [0, -1.84, 0], [0, 0, -3.67]]}, {"site": "Te2", "mean": -2.55, "tensor": [[-3.12, 0, 0], [0, -2.24, 0.21], [0, 0.34, -2.29]]}], "infrared_active_frequencies_cm-1": [45, 50, 60, 82, 89, 91, 92, 129, 141, 141, 152, 152, 177, 206, 215, 216], "permittivity_that_each_adds": [0.23, 0.18, 0.4, 0.36, 0.2, 1.4, 0.93, 0.13, 0.0, 1.86, 1.42, 0.47, 1.78, 0.01, 0.17, 0.13], "other_optical_frequencies_cm-1": [45, 53, 56, 65, 71, 72, 77, 95, 105, 112, 124, 137, 137, 144, 147, 147, 155], "highest_polar_longitudinal_frequency_cm-1": 229}, "ground_state": {"method": "r²SCAN+rVV10", "program": "dft", "energy_above_hull_meV_per_atom": 0, "magnetic_order": "none"}, "notes_on_the_results": {"notes": ["The least direct gap is only 0.75 eV in r²SCAN+rVV10, whose gaps are usually too narrow, so the electronic permittivity and the figures that grow with it may be too large. In our tests r²SCAN's ε∞ was 7% above measurement in GaAs, but 29% in Cu₂O, whose band edge has d states.", "Of the 9.67 that the ions add to the mean permittivity, 1.86 comes from the vibration at 141 cm⁻¹ (kinetic energy 51% Sc, 37% Te and 11% Cu), 1.78 from that at 177 cm⁻¹ (67% Sc and 33% Te) and 1.42 from that at 152 cm⁻¹ (39% Te, 35% Cu and 25% Sc). The lowest vibration that adds 0.1 or more is at 45 cm⁻¹ (62% Te, 25% Ba and 11% Sc), and adds 0.23. The polar vibrations' mean frequency, weighted by what each adds and taken over inverse squares, is 104 cm⁻¹.", "The lowest optical vibration's kinetic energy is 62% Te, 25% Ba and 11% Sc, and the highest one's 86% Sc.", "The structure's symmetry forbids piezoelectricity."]}, "run_times": {"this_property": ["r²SCAN+rVV10 finite-difference Γ-point phonons with their ground state (12 atoms, 120 k-points): 1.8 min on 16 vCPUs (Intel Xeon 6975P-C).", "r²SCAN DFPT permittivity and Born charges with their ground state (12 atoms, 120 k-points, 240-point k-mesh for the density and further k-points of its own for the field's response): 18 min on 4 vCPUs (Intel Xeon Platinum 8124M).", "Together these used 98 vCPU-minutes."]}}